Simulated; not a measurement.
{"formula": "AlCrO3", "space_group": "R-3", "property": "refractive index and optical absorption", "method": {"name": "r²SCAN+U by independent particles, moved to HSE06's gap, without excitons, local fields, phonons or spin–orbit coupling", "program": "dft", "known_error": "We have no test on magnets, and in our tests on 54 other crystals with direct gaps over 1.2 eV, it missed the refractive index measured below the gap by 3% on average."}, "notes": ["In a magnet one shift for all transitions is crude, and those within an ion's own shell, which colour many such crystals, are missing.", "The onsets share the error of HSE06's gap. In our tests on 44 magnetic insulators of 3d metals, HSE06 missed the measured gap, mostly an edge of absorption, by 0.7 eV on average, and was usually too wide.", "The remaining notes are on the crystal's structure and ground state.", "In our tests on oxides, the gap in r²SCAN with a U missed measured ones by 0.5 eV on average, and was about as often too wide as too narrow.", "r²SCAN+U can choose the wrong magnetic order, or give one to a crystal that really has none."], "values": {"refractive_index_at_long_wavelengths": 1.98, "electronic_permittivity": 3.91, "refractive_index_at_589_nm": 2.01, "refractive_index_at_589_nm_by_polarisation": {"across c": 2.01, "along c": 2.02}, "birefringence_at_long_wavelengths": 0.004, "birefringence_at_589_nm": 0.005, "abbe_number": 39, "onset_of_direct_absorption_at_1_per_μm_eV": 5.36, "onset_above_band_gap_eV": 0.06, "onset_of_direct_absorption_at_10_per_μm_eV": 5.53, "direct_absorption_at_589_nm_per_μm": 0, "efficiency_of_an_ideal_solar_cell_0.5_μm_thick_by_direct_absorption_percent": 0.0}, "structure": {"cell": {"a": 4.856, "c": 13.397}, "sites": [["Cr", "6c", 0, 0, 0.1521], ["Al", "6c", 0, 0, 0.351], ["O", "18f", 0.0102, 0.3104, 0.2533]], "relaxed_in": "r²SCAN+U (U = 1 eV on Cr)", "starting_structure": "a guess, made by putting other elements into a known structure and scaling its cell"}, "ground_state": {"method": "r²SCAN+U", "program": "dft", "energy_above_hull_meV_per_atom": 12, "magnetic_order": "antiferromagnetic"}, "notes_on_the_results": {"notes": ["Every transition is moved up by 1.52 eV, which makes the least direct gap 5.36 eV, as in HSE06. The band gap in HSE06 is 5.30 eV, and without phonons nothing is absorbed between the two.", "The transition across r²SCAN+U's least direct gap is weak: its Kane energy 2|p|²/m is 0.01 eV, as a mean over polarisations (0.01 across c and 0.03 along c). The first transition at that point whose mean Kane energy is 1 eV or more lies 1.76 eV higher.", "Up to 12 eV, the mean ε₂, smoothed, has peaks of 1.6 at 5.7 eV, 6.5 at 7.0 eV and 5.5 at 8.9 eV."]}, "run_times": {"this_property": ["HSE06 single point with band energies (20 atoms, 32 k-points, bands at 4 k-points, spin-polarised): 27 s on 16 vCPUs (AMD EPYC).", "r²SCAN+U single point with independent-particle optics, 2 runs (20 atoms, 256 k-points, spin-polarised): 18 s (1 k-point for the optics, 50 empty bands) and 12 min (67 empty bands) on 16 vCPUs (AMD EPYC).", "Together these used 3.3 vCPU-hours."]}}